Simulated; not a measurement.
{"formula": "Nb2V4W5", "space_group": "P-1", "property": "Bader charges", "method": {"name": "r²SCAN, with Bader's analysis of the density", "program": "our DFT code", "known_error": "In our tests on over 100 crystals, our DFT code's and VASP's mean charges of an element differed by 0.01 e in the median, and by about 0.3 e at most, in perchlorates, where our DFT code's match a calculation with all the electrons."}, "notes": ["Sites are numbered by element in the order of the structure's list, and are given only where an element's atoms differ by 0.05 e or more.", "A Bader charge is not an oxidation state: in a salt it's usually smaller, and in an alloy it also counts how the atoms share the space.", "Our own script averages the atoms' charges, and gives any maximum of the density on a bond between two like atoms of a non-metal or metalloid to those atoms.", "Electrons between the atoms, as in an electride, count as an atom's unless the density has a maximum there.", "The values leave out spin–orbit coupling."], "values": {"mean_charges_e": {"Nb": 0.3, "V": 0.55, "W": -0.56}, "charges_of_unlike_sites_e": {"V1": 0.66, "V2": 0.44, "W1": -0.25, "W2": -0.67, "W3": -0.61}, "mean_basin_volumes_Å3": {"Nb": 15.7, "V": 11.6, "W": 18.1}}, "structure": {"cell": {"a": 2.743, "b": 6.688, "c": 9.317, "alpha": 91.95, "beta": 95.37, "gamma": 97.67}, "sites": [["Nb", "2i", 0.0877, 0.8062, 0.455], ["V", "2i", 0.187, 0.6348, 0.9115], ["V", "2i", 0.2732, 0.4523, 0.3532], ["W", "1a", 0, 0, 0], ["W", "2i", 0.3715, 0.2824, 0.824], ["W", "2i", 0.4528, 0.0963, 0.2664]], "relaxed_in": "r²SCAN", "starting_structure": "a calculated one from the Alexandria database"}, "ground_state": {"method": "r²SCAN", "program": "our DFT code", "energy_above_hull_meV_per_atom": 57, "magnetic_order": "none"}, "run_times": {"this_property": ["Our DFT code, r²SCAN single point with Bader charges (11 atoms, 576 k-points): 35 s on 16 vCPUs (AMD EPYC)."]}}